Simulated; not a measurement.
{"formula": "MgZr9In2", "space_group": "P4/mmm", "property": "optical response and colour of a metal", "method": {"name": "r²SCAN", "program": "dft", "known_error": "In our tests on 21 metals, its reflectance near 633 nm missed the measured one by 4 percentage points in the median, but by 19 to 28 in copper, TiN and AuAl₂, and in an earlier test by 38 in VN."}, "notes": ["The spectrum is that of independent particles, without local fields or spin–orbit coupling. The free electrons' damping isn't calculated, but taken as 0.1 eV. The transitions between bands are smeared by 0.1 eV, and their lifetimes, which would smooth peaks and dips, are left out.", "A reflectance is a flat surface's at normal incidence, and the colour is that of its mirror reflection in daylight. They and ε are means over polarisations. The film is free-standing and has that mean ε, and the sunlight is AM1.5G. The sphere is far smaller than the wavelength, and a value for a range is a mean over photon energy. The dip is the lowest clear local minimum from 390 to 750 nm, and its place is only rough.", "The lowest plasmon is taken as the first energy at which ε₁ rises through zero with an ε₂ under 2, or under 5 if that zero is sharp. The strongest peak of energy loss can lie far higher. Over 8 eV ε₁ often grazes zero, so the plasmon can be many eV wide, and another zero could have counted. Its energy hasn't been tested against measurement."], "structure": {"cell": {"a": 4.472, "c": 13.409}, "sites": [["Mg", "1a", 0, 0, 0], ["Zr", "1c", 0.5, 0.5, 0], ["Zr", "2e", 0, 0.5, 0.5], ["Zr", "2h", 0.5, 0.5, 0.3344], ["Zr", "4i", 0, 0.5, 0.1674], ["In", "2g", 0, 0, 0.3329]], "relaxed_in": "r²SCAN", "starting_structure": "a calculated one from the Alexandria database"}, "values": {"unscreened_plasma_energy_of_free_electrons_eV": 3.02, "polarisation_of_plasmon_and_onset": "none, as they are those of the mean ε", "lowest_plasmon_eV": 15.71, "interband_onset_eV": null, "reflectance_percent": {"450 nm": 52, "550 nm": 54, "633 nm": 58, "650 nm": 59}, "permittivity_at_633_nm": {"ε1": -4.7, "ε2": 20}, "dip_in_reflectance": {"wavelength_nm": 420, "reflectance_percent": 52}, "interband_ε2": {"0.5 eV": 72, "0.75 eV": 68, "1 eV": 50, "1.25 eV": 40, "1.5 eV": 30, "2 eV": 19, "3 eV": 16, "5 eV": 5.3}, "plasmonic_quality_−ε1/ε2_at_633_nm": 0.24, "colour_CIELAB": {"L*": 79, "a*": 1, "b*": 3, "C*": 3}, "sunlight_absorbed_by_an_opaque_piece_percent": 38, "daylight_through_a_10_nm_film_percent": 24, "width_of_hyperbolic_range_eV": 0.0, "absorption_of_a_small_sphere_in_water_um2_per_um3": {"400 to 700 nm": 15, "700 to 1350 nm": 4.3}, "mean_interband_ε2_from_800_to_2500_nm": 51}, "ground_state": {"method": "r²SCAN", "program": "dft", "energy_above_hull_meV_per_atom": 17, "magnetic_order": "none"}, "notes_on_the_results": {"notes": ["The mean ε₁ first rises through zero at 0.55 eV, but with an ε₂ of 73 that is too damped to count as a plasmon. The lowest zero that is sharp, or has little loss, is the plasmon at 15.71 eV.", "Up to 8 eV, the mean ε₂ of the transitions between bands has a local peak of 8.4 at 6.9 eV. It is already over 1 at 0.3 eV, the lowest energy that is looked at, so no onset is given. A clear window, in which it stays under 1 just above the plasmon, is looked for only where the plasmon lies under 5 eV.", "Between 0.5 and 5 eV, a small sphere of it in water absorbs with its most prominent peak at 4.88 eV, where its cross-section for each volume is 95 μm² per μm³ and ε is −2.3 + 5.2i. The sphere's plasmon needs ε₁ near −3.5 and a small ε₂.", "From 6.42 eV to 6.55 eV, ε₁ is negative for one polarisation and positive for another. But to count as hyperbolic it has to be larger in size than ε₂ in both, and no such range is 0.05 eV wide. Within that stretch it comes nearest at 6.48 eV, where ε is −0.58 + 6.1i across c and 0.17 + 6.4i along c."]}, "run_times": {"this_property": ["r²SCAN single point with independent-particle optics (12 atoms, 256 k-points, 128-point k-mesh for the optics, 195 bands, k·p interpolation between the k-points): 1.9 min on 4 vCPUs (AMD EPYC)."]}}